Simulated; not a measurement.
{"formula": "Ni2RuS4", "space_group": "Imma", "property": "relaxed structure and formation energy", "method": {"name": "r²SCAN", "program": "dft", "known_error": "On magnetic metals in our tests, it missed measured formation enthalpies by 0.08 eV per atom and volumes by 2% on average. Its competing phases and elements may have used any of our builds. Put on one zero, their energies agreed within 0.13 meV per atom in nine of ten, but about one magnetic run in fifty ended in another state."}, "notes": ["A learned potential took the relaxation's first steps, and DFT finished it. No distortion of lower symmetry was looked for, except any that an order of spins or orbitals brings, so the crystal may be unstable against one.", "The hull is built from a list of measured and predicted phases of these elements, in the same method. Most of those were relaxed by a learned potential and then loosely by DFT, which in a few left the potential's cell as it was.", "In our tests the cohesive energies of 22 transition metals missed by 0.4 eV per atom on average, and a compound carries its elements' errors in proportion.", "The states at the Fermi level are averaged over about 0.1 eV.", "A label such as Ni1 counts that element's sites, in the structure's order.", "The calculation leaves out spin–orbit coupling, which is strong on Ru, and can change or remove the moments, and with them the order and any gap.", "r²SCAN can give a metal moments that are too large, or that the real one lacks, and can choose the wrong order."], "caution": "Some of these results are doubtful; see the notes after them.", "values": {"formation_energy_eV_per_atom": -0.483, "energy_above_hull_meV_per_atom": 96, "cohesive_energy_eV_per_atom": 4.4, "band_gap_eV": 0.0, "states_at_fermi_level_per_eV_per_atom": 0.53, "unenhanced_sommerfeld_coefficient_mJ_per_K2_per_mol_of_atoms": 1.25, "density_g_per_cm3": 5.32, "volume_Å3_per_atom": 15.47, "magnetic_order": "ferrimagnetic", "kind_of_order_is_decided_in_this_method": false, "net_moment_μB_per_formula_unit": 0.84, "dimensions_of_bonding": 3, "is_polar": false, "nearest_neighbours_Å": {"Ni–S": 2.16, "Ru–S": 2.35}, "neighbours": {"Ni1": "6 S (2 at 2.30 and 4 at 2.31 Å) [NiS₆ octahedron, angles 84 to 96°]", "Ni2": "4 S at 2.16 Å [NiS₄ tetrahedron]", "Ru": "6 S (4 at 2.35 and 2 at 2.36 Å) [RuS₆ octahedron, angles 86 to 94°]", "S1": "2 Ni at 2.16 and 2.30 Å and 2 Ru at 2.35 Å", "S2": "3 Ni (1 at 2.16 and 2 at 2.31 Å) and 1 Ru at 2.36 Å"}, "shortest_distances_of_other_pairs_Å": {"Ru–Ru": 3.29, "Ni–Ru": 3.38, "Ni–Ni": 3.42}, "lowest_mixture_of_other_formulas": [{"formula": "NiS", "space_group": "P6_3/mmc", "share_of_atoms": 0.571, "formation_energy_eV_per_atom": -0.486}, {"formula": "RuS2", "space_group": "Pa-3", "share_of_atoms": 0.429, "formation_energy_eV_per_atom": -0.703, "structure_is_from": "the Materials Project"}], "energy_above_that_mixture_meV_per_atom": 96}, "structure": {"cell": {"a": 6.579, "b": 6.843, "c": 9.623}, "sites": [["Ni", "4a", 0, 0, 0], ["Ni", "4e", 0, 0.25, 0.6279], ["Ru", "4c", 0.25, 0.25, 0.25], ["S", "8h", 0, 0.0048, 0.2395], ["S", "8i", 0.2358, 0.25, 0.0047]], "relaxed_in": "r²SCAN", "before_relaxation": {"source": "a calculated one from the Alexandria database", "space_group": "Imma", "cell": {"a": 6.753, "b": 6.813, "c": 9.582}, "sites": [["Ni", "4a", 0, 0, 0], ["Ni", "4e", 0, 0.25, 0.627], ["Ru", "4c", 0.25, 0.25, 0.25], ["S", "8h", 0, 0.0103, 0.2423], ["S", "8i", 0.2345, 0.25, 0.003]]}}, "notes_on_the_results": {"notes": ["Through its 6 S, Ni1 shares edges with 2 Ni and 4 Ru, and corners with 6 Ni (Ni–S–Ni 122 to 125°). Through its 4 S, Ni2 shares corners with 6 Ni (Ni–S–Ni 122 to 125°) and 6 Ru. Through its 6 S, Ru shares edges with 4 Ni and 2 Ru, and corners with 6 Ni.", "The formation energy is relative to ferromagnetic fcc Ni, hcp Ru and orthorhombic S₈.", "Learned potentials relaxed some other structures of this formula and put them higher, and DFT didn't calculate them. The nearest is in space group Fd-3m, and is estimated to lie about 85 meV per atom higher.", "The relaxed crystal is itself among the listed phases, one built by analogy with a form of Ni₂FeS₄.", "The magnetic order is undecided, since the lowest states are too close to rank with confidence."]}, "run_times": {"relaxation_and_ground_state": ["The learned potential PET-OMat, first guess at the structure, which DFT may not use (14 atoms): 9 s on 4 vCPUs (AMD EPYC).", "r²SCAN single point, 8 runs (14 atoms): from 14 s (144 k-points, light settings) to 44 s (144 k-points, spin-polarised, light settings) on 4 vCPUs (Intel Xeon), summing to 4.1 min.", "r²SCAN single point, 12 runs (spin-polarised): from 19 s (14 atoms, 144 k-points, light settings) to 85 s (28 atoms, 216 k-points) on 16 vCPUs, summing to 6.5 min.", "r²SCAN relaxation (14 atoms, 192 k-points, spin-polarised, 6 steps): 19 s on 16 vCPUs (AMD EPYC).", "r²SCAN single point, 2 runs (14 atoms, 144 k-points, spin-polarised, light settings): 84 s to 4.3 min each on 16 vCPUs (Intel Xeon).", "r²SCAN single point with band energies (14 atoms, 432 k-points, bands at 176 k-points, spin-polarised): 31 s on 16 vCPUs (AMD EPYC).", "Together these used 3.8 vCPU-hours."]}}